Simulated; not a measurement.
{"molecule": "Ge(OH)(hfac)", "what": "The cross section and rate for the ionisation of (hexafluoroacetylacetonato)(hydroxo)germanium by electrons, with its polarisability, in the gas", "formula": "C5H2F6GeO3", "ligands": {"OH": "hydroxo", "hfac": "hexafluoroacetylacetonato"}, "about": "Each species is calculated as one molecule in vacuum, in its lowest form found. Molecules are chosen to fill series, and some have never been made.", "series": ["The ions of M(OH)(hfac), in the gas", "The ions of Ge(OH)X, in the gas"], "method": {"structure": "The lowest form found of the neutral, a singlet, from starts that the learned potential OrbMol-v2 proposed. It was relaxed in ωB97X-D3(BJ), in PySCF.", "cross_section": "The binary-encounter-Bethe (BEB) model of Kim and Rudd (Phys. Rev. A 50, 3954), a formula with no fitted constant, on the binding and kinetic energies of Hartree–Fock orbitals from PySCF 2.15.1. Those are in def2-TZVP. The level with the largest share (95%) of the orbital that ωB97X-D3(BJ)'s ion lacks is moved to ωB97M-V's vertical ionisation energy, as is any that lies above that, and the others keep Hartree–Fock's energies, which are often too deep. The rates depend strongly on those levels, so they're rougher than the peak. It's the total over all the ions that a collision gives, but leaves out excitation followed by autoionisation. Orbitals of like energies are listed together. Atoms beyond Ne have that basis uncontracted, and SBKJC core potentials, after Huo and Kim (Chem. Phys. Lett. 319, 576). Ionisation from those cores is left out.", "on_G₀W₀'s_levels": "The same sum, on ωB97X-D3(BJ)'s orbitals in that basis, with their binding energies from PySCF's G₀W₀ (density-fitted, by analytic continuation), and with no level moved. Each estimates a band of the photoelectron spectrum, without spin–orbit coupling, though beyond about 20 eV a real band often breaks up into satellites. Levels that DFT puts deeper than 40 eV only keep DFT's energies, and are marked so. A level's make-up is Löwdin's, in the free atoms' orbitals.", "dipole_and_polarisability": "ωB97M-V without its VV10 term, in PySCF, with all electrons in x2c-TZVPPall and diffuse functions. The polarisability is the electronic part alone, from the dipole in small static fields."}, "checks_against_measurements": ["On 13 measured peak cross sections of main-group molecules (etchants, CO2 and halides of Si, Ga, Ge and Sn), BEB on Hartree–Fock's levels is off by a mean of 1.54 Å² (20.6%), and it misses the limits that were set beforehand (20% in values, 50% in their differences, and 85% of those with the right sign). Its mean signed error is -9.8%, and its largest is 3.71 Å². Its differences between related molecules are 38% off, and 10 of the 11 that are clearly not zero have the right sign. On those 13, BEB on G₀W₀'s levels is off by 22.7%, and misses the limits too. On 7 more (alcohols, oxides of nitrogen and C2H2), which are too few to judge, the two are off by 12.5% and 20.6%, or 16.1% and 19.5% with a rough value for SiMe4.", "The rates, and the cross sections away from the peak, aren't checked.", "On 240 measured photoelectron bands up to 20 eV, of 50 small closed-shell molecules with no metal (matched in order), G₀W₀ is off by a mean of 0.24 eV (1.6%) and at most 1.0 eV, which passes the limit of 3% that was set beforehand. On 58 measured first bands of closed shells, many with heavy atoms, G₀W₀ is off by a mean of 0.15 eV (1.3%) and at most 0.5 eV, which passes the limit of 3% that was set beforehand. Radicals' aren't checked.", "On 16 measured polarisabilities (of hydrides, halides, three metallocenes and OsO4), ωB97M-V is off by a mean of 0.31 Å³ (3.6%), which passes the limit of 6% that was set beforehand, as do its trends. It had no case like this one, so this counts as unchecked."], "vertical_ionisation_energy_eV": {"ωB97M-V": 9.95, "PBE0-D3(BJ)": 9.69, "r²SCAN-D4": 9.54, "B2GP-PLYP-D3(BJ)": 9.97}, "Hartree–Fock_orbitals_[binding_eV,kinetic_eV,electrons]": [[10.4, 31.3, 2, "moved to the ionisation energy"], [10.9, 38.3, 2], [13.3, 64.5, 2], [13.7, 61.4, 2], [14.9, 58.2, 2], [15.7, 52.0, 2], [16.3, 55.5, 2], [16.8, 52.7, 2], [17.3, 58.2, 2], [17.5, 71.3, 2], [18.3, 94.6, 4], [18.4, 63.1, 2], [18.7, 88.4, 8], [19.5, 63.4, 2], [19.5, 74.8, 2], [20.0, 83.0, 4], [20.2, 68.0, 4], [21.7, 66.4, 2], [22.2, 54.6, 2], [23.1, 74.4, 8], [24.3, 59.2, 2], [25.2, 68.8, 2], [27.5, 67.9, 2], [28.7, 63.5, 2], [30.7, 49.7, 2], [35.7, 71.0, 2], [39.5, 70.5, 4], [45.1, 105.0, 8], [47.7, 91.1, 4], [309.2, 436.0, 6], [314.0, 436.5, 4], [560.4, 794.4, 6], [717.3, 1013.4, 12]], "BEB_cross_section_Å²": {"10 eV": 0.00683, "12 eV": 0.384, "15 eV": 1.19, "20 eV": 3.29, "30 eV": 8.9, "50 eV": 15.4, "70 eV": 18.0, "100 eV": 19.1, "200 eV": 17.1, "500 eV": 11.1, "1000 eV": 7.03}, "its_peak": {"eV": 106, "Å²": 19.1}, "BEB_rate_coefficient_for_Maxwellian_electrons_m³_per_s": {"kT = 2 eV": {"value": 2.1e-16, "with_the_methods'_highest_and_lowest_ionisation_energies": [2e-16, 2.4e-16]}, "kT = 3 eV": {"value": 1.8e-15, "with_the_methods'_highest_and_lowest_ionisation_energies": [1.8e-15, 2e-15]}, "kT = 5 eV": {"value": 1.4e-14, "with_the_methods'_highest_and_lowest_ionisation_energies": [1.4e-14, 1.4e-14]}, "kT = 10 eV": {"value": 8.9e-14, "with_the_methods'_highest_and_lowest_ionisation_energies": [8.9e-14, 9.1e-14]}}, "on_G₀W₀'s_levels": {"G₀W₀_levels_[binding_eV,kinetic_eV,electrons,make-up]": [[10.1, 38.6, 2, "36% O 2p, 31% Ge 4s"], [10.4, 43.2, 2, "53% C 2p, 35% O 2p"], [11.5, 66.2, 2, "79% O 2p"], [12.0, 62.7, 2, "75% O 2p"], [13.0, 61.2, 2, "64% O 2p"], [14.1, 52.2, 2, "59% O 2p"], [14.6, 66.9, 2, "53% O 2p, 28% F 2p"], [15.3, 77.4, 6, "60% F 2p"], [15.6, 92.1, 4, "91% F 2p"], [16.2, 70.5, 2, "51% F 2p, 25% O 2p"], [16.2, 86.6, 6, "86% F 2p"], [17.0, 68.1, 4, "60% F 2p"], [17.2, 83.4, 6, "92% F 2p"], [17.8, 46.6, 2, "36% O 2p, 22% C 2p"], [17.8, 57.8, 2, "40% O 2p, 35% C 2p"], [18.9, 63.5, 2, "34% F 2p, 31% C 2p"], [19.9, 58.9, 2, "37% F 2p, 25% O 2p"], [20.7, 72.3, 6, "64% F 2p"], [20.7, 77.1, 2, "73% F 2p"], [21.5, 58.8, 2, "35% F 2p, 25% C 2p"], [22.4, 72.1, 2, "48% F 2p, 22% C 2p"], [24.1, 68.8, 2, "32% F 2p, 24% C 2p"], [25.0, 64.2, 2, "30% C 2p, 26% C 2s"], [26.1, 50.7, 2, "48% C 2s, 30% C 2p"], [30.6, 71.2, 2, "72% O 2s"], [33.3, 71.2, 4, "56% O 2s"], [38.6, 105.4, 8, "81% F 2s"], [40.1, 89.3, 4, "68% F 2s, 21% C 2s", "DFT's"], [282.6, 435.4, 6, "99% C 1s", "DFT's"], [287.1, 435.9, 4, "100% C 1s", "DFT's"], [523.9, 793.8, 6, "100% O 1s", "DFT's"], [675.3, 1012.8, 12, "100% F 1s", "DFT's"]], "BEB_cross_section_Å²": {"12 eV": 0.418, "15 eV": 1.55, "20 eV": 4.89, "30 eV": 11.8, "50 eV": 19.1, "70 eV": 21.9, "100 eV": 22.9, "200 eV": 20.2, "500 eV": 12.9, "1000 eV": 8.13}, "its_peak": {"eV": 100, "Å²": 22.9}, "BEB_rate_coefficient_for_Maxwellian_electrons_m³_per_s": {"kT = 2 eV": 2.6e-16, "kT = 3 eV": 2.4e-15, "kT = 5 eV": 1.9e-14, "kT = 10 eV": 1.2e-13}, "agreement": "Its first level, at 10.06 eV, is 1% above ωB97M-V's vertical ionisation energy. Its peak is 20% above that on Hartree–Fock's levels, and its rate at kT = 3 eV is 35% above theirs."}, "in_ωB97M-V": {"dipole_moment_D": 1.17, "mean_polarisability_Å³": 16.0}, "atoms_in_ωB97X-D3(BJ)_Å": "Ge 0.000 0.000 0.000; O 0.520 -1.650 -0.494; H -0.155 -2.139 -0.977; F 1.920 -0.164 4.340; C 2.384 -1.015 3.415; F 1.778 -2.197 3.582; F 3.698 -1.184 3.626; C 2.086 -0.465 2.002; O 0.856 -0.275 1.791; C 3.144 -0.204 1.128; C 2.897 0.417 -0.099; C 4.087 0.838 -0.990; F 3.945 0.327 -2.218; F 5.261 0.420 -0.495; F 4.128 2.175 -1.087; O 1.775 0.731 -0.584; H 4.164 -0.418 1.432", "run_times": ["ωB97X-D3(BJ) relaxations of a neutral species, with its vibrations, and its single points in four functionals and with spin–orbit coupling, and its ions at that structure, its Hartree–Fock orbitals and its dipole in small fields, in PySCF (17 atoms): 1,711 s on 16 vCPUs (Intel Xeon).", "ωB97X-D3(BJ) single points of a neutral and its cation, with the neutral's Hartree–Fock orbitals and G0W0 levels, in PySCF (17 atoms): 636 s on 16 vCPUs (AMD EPYC)."]}